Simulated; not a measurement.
{"material": "amorphous Al₀.₅Hf₀.₅O₁.₂₇N₀.₃₂ on GaN", "family": "amorphous insulators on GaN and silicon carbide", "design": {"channel": "GaN", "host": "Al", "guest": "Hf", "share": 0.5, "nitrogen": 0.2}, "what": "band alignment of amorphous Al₀.₅Hf₀.₅O₁.₂₇N₀.₃₂ on GaN(0001)", "method": "The line-up is the mean of 10 stacks in r²SCAN, and the insulator's edges are the median of 6 vibrating cells in dielectric-dependent PBE0. All were quenched with the learned potential PET-MAD. The channel's edges are HSE06's, with spin–orbit coupling. The code is our DFT code, but for the channel's lattice and spin–orbit shift and the permittivity, which are VASP's. The interfaces are abrupt, with no interlayer. A stack has a gap if r²SCAN gives it over 0.3 eV at its one k-point. The others are averaged in, and the barriers are unsound if they are the majority. The optical permittivity is from r²SCAN in VASP.", "check_against_measurements": {"summary": "Barriers for holes were compared with 18 photoemission values from three groups, mostly of simple oxides on GaN. A change of insulator within one group's values was 0.63 eV off, against 1.03 eV for predicting no change, but among the metal oxides alone it was hardly better than predicting no change. Barriers for electrons failed the same check (1.6 eV off, no better than no change), and oxynitrides, the interface's own dipole and the other properties are unchecked.", "properties": {"barrier for holes": {"bar": "missed, with an error in a change of 0.63 eV, where 0.5 was allowed and predicting no change gives 1.03", "least_change_taken_as_resolved": "0.65 eV"}}, "failed": {"barrier for electrons": "an error in a change of 1.63 eV, against a bar of 0.50 and 1.60 for predicting no change"}}, "known_limit": "Against 12 measured cases on GaN and SiC, ten of this method's conduction edges were within about 0.8 eV, as often high as low. MgO's was about 3 eV too low, and that of an oxide of Al and Ti 1.5 eV too high. So a change in the barrier for electrons between insulators was no better than predicting none.", "caveats": ["By our own rule, a cell is partly crystallised if its cations' strongest Bragg peak is over half a perfect crystal's. Glassy ones have 0.15 to 0.4 of it, and some lie between.", "The hybrid's gaps of these glasses can miss those of real films by about 2 eV either way. Silica's is 9.9 eV against a measured 8.9 (Afanas'ev and Stesmans, 2000), and MgO's barriers on GaN are 2.3 eV for holes and 0.1 for electrons, against a measured 1.2 and 2.8 (Supardan and colleagues, 2019)."], "against_photoemission": "This very pair wasn't compared. In the check's Al₂O₃ on GaN, the insulator's conduction edge over the channel's valence edge is 0.13 eV above the median of 3 series of measurements (whose values span 0.8 eV), and the barrier for holes is within 0.1 eV of the median of 2 series of measurements (whose values span 0.8 eV). In the check's Al₀.₆₄Ti₀.₃₆O₁.₆₈ on GaN, the insulator's conduction edge over the channel's valence edge is 1.55 eV above one group's measured value, and the barrier for holes is 0.66 eV above one group's measured value. In the check's HfO₂ on GaN, the barrier for holes is 0.31 eV above the median of 2 series of measurements (whose values span 1.3 eV). Nitrogen moves the valence edge, and this design may miss by another amount.", "percent_of_stacks_with_a_gap": 100.0, "channel_gap_ev": 3.154, "values": {"electron_barrier_ev": 1.818, "hole_barrier_ev": 0.541, "insulator_gap_ev": 5.513, "density_g_cm3": 6.585, "optical_permittivity": 3.885}, "standard_errors_of_sampling": {"electron_barrier_ev": 0.107, "hole_barrier_ev": 0.161, "insulator_gap_ev": 0.14, "density_g_cm3": 0.051, "optical_permittivity": 0.02}, "partly_crystallised_but_counted_with_the_rest": {"stacks": "0 of 10", "cells_of_the_glass": "0 of 6"}, "definitions": "The barrier for holes is the channel's valence edge less the insulator's, and that for electrons is the insulator's conduction edge less the channel's. By our own rule, the glass's valence edge passes over one filled level for every 20 anions, which in oxides usually puts it 0.2 to 0.7 eV under the highest, and with nitrogen can put it further. Its conduction edge passes over up to as many empty levels that are spread over fewer than ten atoms.", "run_times": ["r²SCAN and HSE06 on the channel's crystal in our DFT code (4 atoms): 11 s on 16 vCPUs (Intel Xeon).", "melt, quench and vibrations of the glass with PET-MAD, 6 runs (114 atoms): 3,104 to 4,281 s each on 4 vCPUs (AMD EPYC).", "r²SCAN relaxation of the glass in our DFT code, 6 runs (114 atoms): 205 to 747 s each on 16 vCPUs (Intel Xeon).", "levels of the glass in our DFT code, once with HSE06 and twice with dielectric-dependent PBE0, 6 runs (114 atoms): 409 to 640 s each on 16 vCPUs (AMD EPYC).", "melt and quench of the insulator on the channel with PET-MAD, 10 runs (295 atoms): 1,463 to 2,541 s each on 16 vCPUs (AMD EPYC).", "r²SCAN relaxation of the stack in our DFT code, 10 runs (385 atoms): 346 to 1,913 s each on 16 vCPUs (AMD EPYC, Intel Xeon)."]}